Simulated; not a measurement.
{"formula": "Pb4Zr3TiO12", "space_group": "Cm", "property": "Seebeck coefficient against doping and temperature", "of": {"carriers": "electrons"}, "method": {"name": "Boltzmann equation at a constant relaxation time, on HSE06's bands with spin–orbit coupling, as our own script fitted them to its levels and r²SCAN's", "program": "The DFT code and BoltzTraP2 26.3.1", "known_error": "In our only tests with gaps over 1 eV in r²SCAN, on three oxides and TiCoSb, whose gaps reach 2.2 eV, it fell short of all 14 measured coefficients, typically by a third. Our checks add no k-points between the lines that a note describes, so a value can occasionally be off by several times what they show, above all where many bands cross near an edge, as in a supercell."}, "notes": ["Each mass is that of one parabolic band with as many electrons and the same conductivity or Seebeck coefficient.", "The values without an axis are for grains of all orientations side by side. In so low a symmetry the axes are the conductivity's principal ones, which are found anew at each doping and temperature.", "While one sign of carrier conducts, the coefficient depends on how the relaxation time changes with energy, and not on its length. The second set of values has scattering in proportion to the density of states, which in doped crystals missed measurements by more, nearly always falling short, and sometimes had the wrong sign.", "Doping only moves the Fermi level in the static crystal's bands, which is crude at 10²¹ per cm³. Phonon drag and polarons are left out, and whether the crystal can be so doped or so heated isn't calculated.", "The remaining notes are on the crystal's structure and ground state.", "In a wide-gap oxide of Ti, V, Nb, Ta, Mo or W, the gap in r²SCAN is typically 0 to 15% below the measured edge of absorption, by our tests.", "With spin–orbit coupling a gap in r²SCAN is usually too narrow, so it needn't be nearer the real one than the gap without."], "structure": {"cell": {"a": 11.717, "b": 11.62, "c": 4.187, "beta": 91.04}, "sites": [["Pb", "2a", 0, 0, 0], ["Pb", "2a", 0.4882, 0, 0.0007], ["Pb", "4b", 0.2388, 0.2431, 0.9941], ["Zr", "2a", 0.7169, 0, 0.5518], ["Zr", "4b", 0.4684, 0.2524, 0.5506], ["Ti", "2a", 0.2217, 0, 0.5313], ["O", "2a", 0.2031, 0, 0.1003], ["O", "2a", 0.697, 0, 0.0725], ["O", "4b", 0.0772, 0.3811, 0.5991], ["O", "4b", 0.085, 0.1171, 0.6028], ["O", "4b", 0.324, 0.1224, 0.5955], ["O", "4b", 0.3277, 0.3656, 0.5997], ["O", "4b", 0.4475, 0.2468, 0.0699]], "relaxed_in": "r²SCAN", "starting_structure": "a calculated one from the Open Quantum Materials Database"}, "values": {"net_doping_per_cm3": [1e+18, 1e+19, 1e+20, 1e+21], "seebeck_coefficient_microvolt_per_K": {"300 K": [-410, -224, -92, -32], "600 K": [-532, -337, -168, -60], "900 K": [-606, -409, -226, -85]}, "seebeck_coefficient_with_scattering_by_density_of_states_microvolt_per_K": {"300 K": [-337, -151, -46, 18], "600 K": [-441, -248, -91, 13], "900 K": [-509, -313, -136, -2]}, "seebeck_coefficient_by_axis_microvolt_per_K": {"best conducting": {"300 K": [-403, -221, -96, -34], "600 K": [-530, -341, -175, -62], "900 K": [-613, -417, -232, -86]}, "second": {"300 K": [-407, -218, -91, -37], "600 K": [-534, -336, -169, -68], "900 K": [-609, -412, -230, -94]}, "third": {"300 K": [-422, -236, -90, -22], "600 K": [-530, -335, -160, -45], "900 K": [-593, -397, -212, -71]}}, "conductivity_over_relaxation_time_1e18_per_ohm_m_s": {"300 K": [0.064, 0.63, 5.9, 46], "600 K": [0.059, 0.59, 5.6, 40], "900 K": [0.052, 0.51, 4.9, 33]}, "conductivity_over_relaxation_time_by_axis_1e18_per_ohm_m_s": {"best conducting": {"300 K": [0.069, 0.68, 6.3, 54], "600 K": [0.062, 0.62, 6.0, 46], "900 K": [0.056, 0.56, 5.4, 38]}, "second": {"300 K": [0.069, 0.68, 6.1, 51], "600 K": [0.062, 0.62, 5.8, 44], "900 K": [0.055, 0.54, 5.1, 37]}, "third": {"300 K": [0.054, 0.54, 5.3, 33], "600 K": [0.053, 0.53, 4.9, 29], "900 K": [0.045, 0.45, 4.1, 24]}}, "fermi_level_above_the_conduction_band_bottom_eV": {"300 K": [-0.05, 0.02, 0.13, 0.4], "600 K": [-0.17, -0.05, 0.1, 0.37], "900 K": [-0.33, -0.15, 0.05, 0.33]}, "conductivity_mass_in_electron_masses": {"300 K": [0.44, 0.44, 0.48, 0.61], "600 K": [0.48, 0.48, 0.51, 0.71], "900 K": [0.54, 0.55, 0.58, 0.86]}, "seebeck_mass_in_electron_masses": {"300 K": [0.52, 0.55, 0.7, 1.1], "600 K": [0.67, 0.69, 0.78, 1.0], "900 K": [0.8, 0.8, 0.86, 1.0]}, "highest_power_factor_over_relaxation_time_1e10_W_per_m_K2_s": {"300 K": 6.4, "600 K": 19, "900 K": 31}, "doping_at_that_power_factor_per_cm3": {"300 K": 5e+20, "600 K": 4e+20, "900 K": 4e+20}, "seebeck_coefficient_at_that_power_factor_microvolt_per_K": {"300 K": -48, "600 K": -98, "900 K": -141}, "with_a_coefficient_of_at_least_100_microvolt_per_K": {"highest_power_factor_over_relaxation_time_1e10_W_per_m_K2_s": {"300 K": 5.0, "600 K": 19}, "doping_at_that_power_factor_per_cm3": {"300 K": 8e+19, "600 K": 4e+20}, "seebeck_coefficient_at_that_power_factor_microvolt_per_K": {"300 K": -101, "600 K": -101}}, "gap_of_these_bands_eV": 3.73}, "ground_state": {"method": "r²SCAN", "program": "dft", "energy_above_hull_meV_per_atom": 34, "magnetic_order": "none"}, "notes_on_the_results": {"notes": ["The bands are r²SCAN's, corrected by a fit to HSE06's own levels at 48 k-points. Near the edges the fit misses a point that is left out of it by about 8 meV, on average.", "The bands have a gap of 3.73 eV, against a gap of 3.11 eV in r²SCAN with spin–orbit coupling.", "Within 0.3 eV of their bottom, the conduction bands have minima at Γ (one valley), at the zone-boundary point k = (0, 0, 0.5) (one valley, 0.06 eV higher) and at Γ (one valley, 0.20 eV higher). Here k is in the reciprocal axes of the conventional cell. Valleys with a barrier of under 15 meV between them count as one. Where two bands cross, the interpolation can make the crossing look like a valley.", "The sums count the calculated bands' states within 1.2 eV of the band edges, with BoltzTraP2's limit on the Fermi function's argument (fd._FD_XMAX) set to 60. For the second set, our script finds the mean squared velocity at each energy in bins of 0.005 meV, on up to eight randomly shifted k-meshes.", "BoltzTraP2 interpolated the bands from 4,641 k-points that symmetry leaves distinct, and misses further points near the edges by about 1 meV. The crystal's lattice planes lie up to 8.3 Å apart, so each k-point near a band edge was put on a line of 16 across the zone, at right angles to those planes. As a check, the sums were repeated with lines of half as many, with other random shifts. That changes the given tables of Seebeck coefficients and conductivities by 1% or less, with a coefficient's size taken as at least 86 μV/K and at most 500.", "The highest power factor is sought among the dopings of 10¹⁷ to 10²¹ per cm³ that give the coefficient the carriers' own sign, and leave the Fermi level within 0.5 eV of the gap. At 300 and 600 K its coefficient is under 100 μV/K in size, so the carriers' own conduction of heat would leave a poor thermoelectric."]}, "run_times": {"this_property": ["r²SCAN+SOC single point with band energies, 61 runs (20 atoms, 40 k-points): from 27 s (bands at 6 k-points) to 5.3 min (bands at 83 k-points) on 16 vCPUs, summing to 2.5 h.", "Gaussian-process model of a hybrid's correction to the bands, 4 runs: 2 to 8 s each on 4 vCPUs (Intel Xeon), summing to 19 s.", "HSE06+SOC single point with band energies, 4 runs (20 atoms, 12 k-points, light settings): from 5.2 min (bands at 9 k-points) to 7.4 min (bands at 12 k-points) on 16 vCPUs (AMD EPYC), summing to 25 min.", "BoltzTraP2, band interpolation and Boltzmann transport (20 atoms, 30 bands, 4,641 irreducible k-points): 5.3 min on 16 vCPUs (AMD EPYC).", "BoltzTraP2, band interpolation and Boltzmann transport (20 atoms, 30 bands, 2,221 irreducible k-points): 4.7 min on 4 vCPUs (AMD EPYC).", "BoltzTraP2, band interpolation and search for valleys (20 atoms, 30 bands, 415 irreducible k-points): 49 s on 4 vCPUs (AMD EPYC).", "Together these used 49 vCPU-hours."]}}